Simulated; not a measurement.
{"formula": "MgVF5", "space_group": "C2/c", "property": "band gap and magnetic moments under pressure", "method": {"name": "r²SCAN+U (U = 1 eV on V), from cells of slightly less and more volume with the shape and atoms relaxed, at 0 K", "program": "dft", "known_error": "In our tests of r²SCAN on nine mostly stiff crystals without moments, the gap's dE/d ln V was on average 1.0 eV from the measured one and its dE/dP 7 meV per GPa, though a soft crystal's error per GPa can be many times that, and those tests say nothing of a magnet's slopes."}, "notes": ["The remaining notes are on the crystal's structure and ground state.", "In our tests on five chlorides and bromides, the gap in r²SCAN with a U was up to 1.5 eV too narrow. We have tested no fluoride, whose gap may be several eV too narrow.", "r²SCAN+U can choose the wrong magnetic order, or give one to a crystal that really has none."], "caution": "Some of these results are doubtful; see the notes after them.", "values": {"gap_slope_with_pressure_meV_per_GPa": -6.4, "gap_slope_with_log_volume_eV": 0.57, "least_direct_gap_slope_with_log_volume_eV": 0.57, "log_moment_slope_with_log_volume": 0.08, "hydrostatic_bulk_modulus_GPa": 88.8}, "structure": {"cell": {"a": 8.49, "b": 6.101, "c": 7.415, "beta": 116.45}, "sites": [["Mg", "4e", 0, 0.4689, 0.25], ["V", "4a", 0, 0, 0], ["F", "4e", 0, 0.1285, 0.25], ["F", "8f", 0.021, 0.3039, 0.9511], ["F", "8f", 0.2474, 0.035, 0.6355]], "relaxed_in": "r²SCAN+U (U = 1 eV on V)", "starting_structure": "a calculated one from the Materials Project"}, "ground_state": {"method": "r²SCAN+U", "program": "dft", "energy_above_hull_meV_per_atom": 36, "band_gap_eV": 1.94, "magnetic_order": "antiferromagnetic"}, "notes_on_the_results": {"notes": ["With 2% less and more volume (steps of 0.02 in ln V), and the shape and atoms relaxed, in the same magnetic order, the pressure changes by +1.84 and −1.71 GPa, which is a bulk modulus of 88.8 GPa. Each 1% of volume changes a by 0.31%, b by 0.28% and c by 0.44%, and the angles too.", "The r²SCAN+U gap changes by −11 meV when squeezed and by +11 meV when stretched, so dE/d ln V is 0.57 eV and dE/dP is −6.4 meV per GPa.", "The gap stays direct, so the least direct gap has nearly the same slope.", "The integral of the spin density's size, which is 0.30 μB per atom, changes by −0.17% when squeezed and by +0.17% when stretched, so d ln m/d ln V is 0.08.", "In this method a strain lowers the structure's energy, so it is mechanically unstable, and these results are for it with its symmetry kept.", "A slope of under 1 eV in the volume is within the method's error, so even its sign is unsure."]}, "run_times": {"this_property": ["r²SCAN+U relaxation in a fixed cell, 7 runs (14 atoms, 245 k-points, spin-polarised): from 44 s to 85 s (both of those: 4 steps) on 16 vCPUs, summing to 7.7 min.", "r²SCAN+U single point with band energies, 3 runs (14 atoms, 245 k-points, spin-polarised): from 37 s to 62 s (both of those: bands at 111 k-points) on 16 vCPUs (Intel Xeon), summing to 2.5 min.", "Together these used 2.7 vCPU-hours."]}}